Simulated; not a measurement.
{"formula": "KPbAlCl6", "space_group": "P312", "property": "band gap", "method": {"name": "HSE06, without phonons or spin–orbit coupling, but for the values that name the coupling", "program": "dft", "known_error": "In our tests on ten halides of Tl or Pb, HSE06 without spin–orbit coupling missed the measured gap by 0.3 eV on average, either way."}, "notes": ["HSE06's band edges were sought on its k-mesh, at points where the ground state's bands lie at or near their edges, and where its own levels pointed to a narrower gap. So a place that symmetry doesn't fix is usually taken from those bands, and is only rough.", "The change that spin–orbit coupling makes to the gap is from HSE06 made self-consistent with it.", "In our tests on five halides of Tl or Pb, HSE06's gap with the coupling was 0.4 to 1.0 eV narrower than the measured one.", "Coordinates of k are in the reciprocal axes of the conventional cell."], "structure": {"cell": {"a": 6.918, "c": 6.272}, "sites": [["K", "1a", 0, 0, 0], ["Pb", "1d", "1/3", "2/3", 0.5], ["Al", "1f", "2/3", "1/3", 0.5], ["Cl", "6l", 0.3949, 0.0582, 0.7195]], "relaxed_in": "r²SCAN+rVV10", "starting_structure": "a calculated one from the Alexandria database"}, "values": {"band_gap_eV": 4.96, "gap_type": "indirect", "valence_top_at": "near k = (0.33, 0.33, 0.27)", "conduction_bottom_at": "A", "least_direct_gap_eV": 5.08, "least_direct_gap_at": "A", "band_gap_with_spin_orbit_eV": 4.44, "least_direct_gap_with_spin_orbit_eV": 4.48}, "ground_state": {"method": "r²SCAN+rVV10", "program": "dft", "energy_above_hull_meV_per_atom": 91, "band_gap_eV": 4.33, "band_gap_with_spin_orbit_eV": 3.82, "magnetic_order": "none"}, "run_times": {"this_property": ["HSE06 single point with band energies, 2 runs (9 atoms, 3×3×3 k-mesh): 20 s (bands at 3 k-points) and 67 s (bands at 6 k-points) on 16 vCPUs (Intel Xeon).", "HSE06+SOC single point with band energies (9 atoms, 3×3×3 k-mesh, bands at 3 k-points): 5.5 min on 16 vCPUs (Intel Xeon).", "Together these used 1.8 vCPU-hours."]}}